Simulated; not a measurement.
{"formula": "SiC", "space_group": "P3m1", "property": "a calculation that gave no result", "of": {"calculation": "a switching path"}, "method": {"name": "a switching path, for the crystal as relaxed in r²SCAN", "program": "Our DFT code for the ground state"}, "notes": ["The remaining notes are on the crystal's structure and ground state.", "The gap in r²SCAN is typically 20 to 30% too narrow, by our tests."], "caution": "The crystal's structure or ground state is in some doubt; see the notes after the results.", "structure": {"cell": {"a": 3.078, "c": 47.85}, "sites": [["Si", "1a", 0, 0, 0], ["Si", "1a", 0, 0, 0.1053], ["Si", "1a", 0, 0, 0.2106], ["Si", "1a", 0, 0, 0.3159], ["Si", "1a", 0, 0, 0.5264], ["Si", "1a", 0, 0, 0.6842], ["Si", "1a", 0, 0, 0.8947], ["Si", "1b", "1/3", "2/3", 0.0527], ["Si", "1b", "1/3", "2/3", 0.2632], ["Si", "1b", "1/3", "2/3", 0.4211], ["Si", "1b", "1/3", "2/3", 0.6316], ["Si", "1b", "1/3", "2/3", 0.7368], ["Si", "1b", "1/3", "2/3", 0.8421], ["Si", "1c", "2/3", "1/3", 0.1579], ["Si", "1c", "2/3", "1/3", 0.3684], ["Si", "1c", "2/3", "1/3", 0.4737], ["Si", "1c", "2/3", "1/3", 0.579], ["Si", "1c", "2/3", "1/3", 0.7895], ["Si", "1c", "2/3", "1/3", 0.9474], ["C", "1a", 0, 0, 0.0395], ["C", "1a", 0, 0, 0.1447], ["C", "1a", 0, 0, 0.25], ["C", "1a", 0, 0, 0.3553], ["C", "1a", 0, 0, 0.5659], ["C", "1a", 0, 0, 0.7238], ["C", "1a", 0, 0, 0.9342], ["C", "1b", "1/3", "2/3", 0.0922], ["C", "1b", "1/3", "2/3", 0.3028], ["C", "1b", "1/3", "2/3", 0.4607], ["C", "1b", "1/3", "2/3", 0.671], ["C", "1b", "1/3", "2/3", 0.7763], ["C", "1b", "1/3", "2/3", 0.8816], ["C", "1c", "2/3", "1/3", 0.1975], ["C", "1c", "2/3", "1/3", 0.4079], ["C", "1c", "2/3", "1/3", 0.5132], ["C", "1c", "2/3", "1/3", 0.6185], ["C", "1c", "2/3", "1/3", 0.8291], ["C", "1c", "2/3", "1/3", 0.987]], "relaxed_in": "r²SCAN", "starting_structure": "a measured one from the Crystallography Open Database"}, "ground_state": {"method": "r²SCAN", "program": "our DFT code", "energy_above_hull_meV_per_atom": 0, "magnetic_order": "none"}, "notes_on_the_results": {"notes": ["The polarisation would be the change from a reference, a non-polar structure halfway to the reversed crystal, and each near one that DFT was given couldn't be relaxed, or changed too far as it relaxed. The search went on to far references, which take a large shear, or a shift of over 1.2 Å for some atom or 0.56 Å as a root mean square. A far one, in space group P-1, lies 185 meV per atom above the crystal. It gives no polarisation, since it has no gap, or one under 0.15 eV, in r²SCAN (whose gaps are usually too narrow). A far one, in space group P-1, lies 195 meV per atom above the crystal. It gives no polarisation, since it has no gap, or one under 0.15 eV, in r²SCAN (whose gaps are usually too narrow). Of six far references that were found, DFT was given only the two that a learned potential, PET-OMat, chose after relaxing each itself. No value here is the potential's.", "The remaining notes are on the crystal's structure and ground state.", "Another structure of this formula is level with the crystal within the error of its estimate. The estimate rests on a stored DFT result in VASP's r²SCAN, shifted by a fit to the scale of our DFT code's r²SCAN. Only the shift depends on a structure that a learned potential relaxed."]}, "run_times": {"this_calculation": ["Our DFT code, r²SCAN relaxation, 17 runs (38 atoms): from 36 s (100 k-points, 5 steps) to 95 s (64 k-points, 24 steps) on 16 vCPUs (AMD EPYC), summing to 17 min.", "Our DFT code, r²SCAN single point, 7 runs (38 atoms): from 20 s (144 k-points) to 39 s (256 k-points) on 16 vCPUs (AMD EPYC), summing to 3.6 min.", "The learned potential PET-OMat, screening of polarisation-switching paths (38 atoms, 6 paths): 68 s on 4 vCPUs (Intel Xeon).", "Our DFT code, r²SCAN single point with band energies, 3 runs (38 atoms, 100 k-points): from 16 s (bands at 15 k-points) to 33 s (bands at 178 k-points) on 16 vCPUs (AMD EPYC), summing to 70 s.", "Our DFT code, r²SCAN single point with Berry-phase polarisation, 4 runs (38 atoms, 128 k-points): 1.8 to 3.2 min each on 16 vCPUs (AMD EPYC), summing to 9.6 min.", "Our DFT code, r²SCAN single point with Berry-phase polarisation, stopped by an error, 2 runs (38 atoms, 128 k-points): 62 to 75 s each on 16 vCPUs (AMD EPYC).", "Together these used 9.1 vCPU-hours."]}}